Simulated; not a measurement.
{"formula": "CoPS3", "space_group": "C2/m", "property": "sound speeds, the Debye temperature, and rough estimates of the thermal conductivity", "method": {"name": "Christoffel's equation for sound, starting from the crystal as relaxed in PBE+D3", "program": "dft", "run_in": "PBE+D3", "by_quantity": ["Debye temperature, longitudinal speed of sound, transverse speed of sound: PBE+D3, from the elastic constants"], "in_general": "The elastic constants, from strained cells in the ground state's own method, give the speeds and the Debye temperature. Cahill's model gives the conductivity of a glass, and Slack's formula a rough one for the crystal, with no scattering calculated and the anharmonicity guessed from Poisson's ratio. In our test on 51 measured crystals, with r²SCAN's elastic constants, Slack's was typically off by a factor of 2.6, either way. The ground state's own program gives the stresses. Our own scripts fit the elastic constants to them, and apply the published formulas.", "caveats": ["The ground state's runs didn't search the filling of the open d or f shell, so a state of lower energy, perhaps with a gap, may have been missed."]}, "values": {"longitudinal_sound_speed_of_a_polycrystal_in_km/s": 4.71, "shear_sound_speed_of_a_polycrystal_in_km/s": 2.66, "Debye_mean_of_the_sound_speeds_in_km/s": 2.57, "highest_sound_speed_in_any_direction_in_km/s": 6.7, "lowest_sound_speed_in_any_direction_in_km/s": 1.45, "acoustic_impedance_of_a_polycrystal_in_MRayl": 17.3, "Debye_temperature_from_the_elastic_constants_in_K": 299, "least_lattice_thermal_conductivity_at_300_K_by_Cahill's_model_in_W/(m_K)": 0.78, "lattice_thermal_conductivity_at_300_K_by_Slack's_formula_in_W/(m_K)": null}, "structure": {"cell": {"a": 5.724, "b": 9.907, "c": 6.255, "beta": 107.95}, "sites": [["Co", "4g", 0, 0.1673, 0], ["P", "4i", 0.4369, 0, 0.8165], ["S", "4i", 0.2213, 0, 0.2366], ["S", "8j", 0.24, 0.18, 0.7635]], "relaxed_in": "PBE+D3", "starting_structure": "a calculated one from the Materials Project"}, "notes_on_the_results": {"notes": ["Sound, from the elastic constants by the DFT code's PBE+D3: in a polycrystal 4.71 km/s lengthwise and 2.66 in shear, from a bulk modulus of 46.6 GPa, a shear modulus of 26.0 GPa and a density of 3.66 g/cm³. Its acoustic impedance is 17.3 MRayl.", "The three waves' speeds in km/s are 6.69, 4.00 and 1.81 along a; 6.70, 4.00 and 1.45 along b; 3.34, 2.38 and 2.00 along c. Over all directions they range from 1.45 to 6.70.", "Debye temperature: 299 K, from a mean speed of 2.57 km/s, which is over the single crystal's directions and weights the slowest waves most.", "Cahill's model gives 0.78 W/(m K) at 300 K for the conductivity that its lattice would have as a glass, which is roughly the least that it could have.", "In PBE+D3 it is a metal, whose electrons carry and scatter heat, so Slack's estimate is left out."]}, "run_times": {"this_calculation": ["PBE+D3 relaxation in a fixed cell for the elastic constants, 9 runs (20 atoms, 490 k-points, spin-polarised): from 2.3 min (4 steps) to 8.6 min (6 steps) on 16 vCPUs, summing to 53 min."]}}